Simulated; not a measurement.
{"film": "amorphous In–Ga oxide (In:Ga = 2:1)", "defect": "an oxygen vacancy", "series": "Oxygen vacancies in amorphous In–Ga oxide (In:Ga = 2:1), from site to site", "method": "Plane-wave PAW DFT in our DFT code, at the one k-point (¼, ¼, ¼) and at the film's own fixed lattice. r²SCAN found the structures, with the middle of a smooth cutoff at 330 eV in the searches and then at 540 eV. HSE06, DD-PBE0 and HISS are single points at those structures, at 510 eV. DD-PBE0 has 1/ε∞ = 0.259 of exact exchange, by the film's calculated ε∞, and HISS is a double range-separated hybrid. An even number of electrons was relaxed without spin, and then tested for a lower magnetic state in r²SCAN, but in the hybrids only at saddles with a narrow gap. \"HSE06, relaxed\" is no single point, but has each structure converged again in HSE06. At each charge DFT relaxed starting structures about the site, and for a full shell that stayed there a learned potential proposed more. The lowest form at the site was taken, which needn't be the lowest in the cell. Where hops were searched, it then settled, step by step, into any lower minimum that it reaches with its electrons kept, either over less than 0.2 eV or, if that minimum is no hop away, by a way no higher than its lowest hop. Values are for the settled form unless they say otherwise. A vacancy lies at that O site of the perfect film which is left over when all O are matched to those by the least movement, so it can move while trapped electrons stay on some of the same metals. An ionised one often settles at another site, and its main level then includes that move. Annealing, which wasn't done, would let an ionised one find lower sites and the glass close up further about it, and so raise its levels. A formation energy has the Fermi level at the conduction edge, counts O from ½O₂ and H from ½H₂ at rest, and has Kumagai and Oba's correction for a charge's images. A level (q/q′) is the Fermi level at which those charges tie. Levels are counted from the same method's conduction edge in the perfect cell, with its atoms at rest, so a negative one is in the gap and a positive one in the band. That edge is at Γ, from a 2×2×2 mesh. Electrons that spread over more than a quarter of the atoms are the band's, and give no value. Atoms' shares and charges, lengths and harmonic wavenumbers are r²SCAN's. A free energy adds the ideal gas and three modes for each atom that comes or goes, and no other change in the film's vibrations or edges. To see whether the glass itself had relaxed, each full shell's form was undone, with any missing O put back in the best of up to 25 holes. A form one hop away wasn't, and may include such a gain. It's the end of one of the lowest few hops, and others may end lower. In, Ga and Zn count as bonded to O within 2.65, 2.35 and 2.5 Å, and to H within 2.45, 2.2 and 2.25. A bond to O is broken or made if it passes that by 0.15 Å on both sides. Coordinates are in Å from the O, the vacant site, the H or the middle of two H.", "film's_making": "The film is modelled by 8 cubic, periodic and stoichiometric cells of 180 atoms, with no surface and no hydrogen of their own. A learned potential cooled each from a melt, at 10 K/ps from 1,900 to 700 K, at no pressure. r²SCAN relaxed the cells to zero pressure, though a cube keeps a shear stress of about 1 GPa, and aged them: it put a vacancy (neutral, and +2) or a proton at each O, or a hydride beside each metal atom, relaxed, undid that and relaxed again, and kept any form that was over 0.04 eV lower with no O–O or metal–metal bond. A wider search can still find lower ones. A sputtered or ALD film isn't made so, and its structure may differ.", "known_errors": "At 34 sites r²SCAN's search was repeated with twice the effort and another seed. Of their 60 forms, 49 kept their energy within 0.05 eV. Seven came out lower, by up to 0.4 eV (about 30% of r²SCAN's gap), and four higher, by up to 0.75. Forms in five compositions were relaxed again in cells eight times as large, in r²SCAN at the lower cutoff and with no new search. Some bare vacancies then gave their electrons to the band, and fell by 0.4 to 1.5 eV (30% of r²SCAN's gap or more), so the small cell can hold forms that a film wouldn't. They were all three neutral ones whose filled level lay within 0.3 eV of the conduction edge, three of 13 from there to 0.7, and seven of nine at +1 within 0.6, but none of 13 deeper forms. With electrons kept at the defect, 39 levels moved by 0.05 eV (root mean square; 4% of that gap), and 81 formation energies by 0.06, but 20 others, in which more than five atoms move over 0.5 Å, by 0.18 (15%). At the same structures, 16 r²SCAN levels differed in VASP by 0.04 eV, and 40 formation energies by 0.07 (root mean squares; 3 and 5% of the gap). From each method's conduction edge, 29 levels lay on average 0.57 eV higher in r²SCAN than in the RPA with G₀W₀'s edge, and 0.40 higher in HSE06 (19 and 14% of G₀W₀'s gap). DD-PBE0's and HISS's differed from the RPA's by 2 and 5% of it (root mean squares), though their gaps are 17% wider. Where the ionised vacancy barely stays at its site, how far it settles depends on the search. ", "lab_check": "We found no measured thermodynamic level or formation energy of this defect in an amorphous film, so those and their trends with composition are unchecked. In crystalline ZnO, each method makes the vacancy deep, with no stable +1 charge, as is observed. Its filled level's depth there was 32% (1.0 eV) less than its absorption peak's energy in HSE06, which misses our bar of 0.8 eV, and 9 to 11% less in DD-PBE0 and HISS. With no bar set, 53 neutral vacancies' filled levels in amorphous InGaZnO₄ were compared with the mean optical depths of states in two sorts of transistor, which were put down to vacancies only by comparison with DFT. On average HSE06's were 17 and 31% too shallow, DD-PBE0's 36 and 13% too deep, and HISS's within 15%. HSE06's gap of amorphous InGaZnO₄ is 21% under measured ones, and DD-PBE0's and HISS's are 8 to 9% over.", "cell": {"atoms": "In48 Ga24 O108", "side_Å": 13.11, "film's_density_g/cm³": 6.44}, "site": "cell 8, site 99 (In2Ga2), an O that was chosen at random, apart from its cell's others", "that_O_in_the_perfect_film": {"its_metals_(and_how_many_O_each_has)": "Ga at 1.85 Å (4 O), In at 2.17 Å (6 O), In at 2.18 Å (6 O), Ga at 2.23 Å (5 O)", "Bader_charge_e": -1.32, "electron's_potential_energy_over_the_mean_at_O_eV": -0.34, "atoms_within_3.5_Å_xyz": "O 0.00 0.00 0.00; Ga 1.16 -1.01 1.02; In -0.78 1.78 0.97; In -0.94 -1.37 -1.41; Ga 0.88 1.23 -1.64; O -0.28 2.51 -0.90; O 0.50 -0.27 -2.67; O 0.06 -2.37 1.61; O 2.52 1.10 -0.84; O 1.22 2.23 1.67; O 2.73 -1.51 0.26; O -2.12 0.04 -2.30; O 1.35 -0.40 2.82; O 0.42 -3.00 -1.24; O -2.85 1.64 0.60; O -2.31 -2.50 -0.17"}, "cell's_gap_eV": {"r²SCAN": 1.36, "HSE06": 2.33, "DD-PBE0": 3.1, "HISS": 3.3, "HSE06, relaxed": 2.37}, "calculated_static_permittivity_in_the_correction": 14.8, "charges": [{"charge": "+2", "starting_structures": "30, of which 10 went to another place or bonding", "film's_change": {"furthest_move": "O by 1.69 Å", "move_over_0.5_Å": "10 O, 2 In and 2 Ga", "bonds_broken": "9 In–O and 3 Ga–O", "bonds_made": "7 In–O and 4 Ga–O"}, "atoms_within_3.5_Å_xyz": "O 1.42 0.71 0.11; In -1.00 -1.23 -0.87; O -1.82 0.40 0.14; Ga 1.55 -0.87 1.09; In -0.61 1.89 0.89; O 0.19 -0.16 -2.31; O 0.10 -1.96 1.40; Ga 1.24 1.46 -1.77; O -0.17 2.52 -1.01; O 0.38 -2.89 -1.24; O 1.56 -0.28 2.91; O 2.98 -1.55 0.22; Ga 2.50 2.17 0.70; O 1.18 2.67 1.88; O -1.02 1.41 3.03", "formation_energy_eV": {"r²SCAN": 2.88, "HSE06": 3.04, "DD-PBE0": 3.74, "HISS": 4.21, "HSE06, relaxed": 3.1}, "of_which_the_images'_correction_in_r²SCAN_eV": 0.26, "a_lower_form_one_hop_away": {"hop": "the vacancy moves", "barrier_in_r²SCAN_eV": 0.68, "formation_energy_eV": {"r²SCAN": 2.1, "HSE06": 2.17, "DD-PBE0": 2.86, "HISS": 3.2, "HSE06, relaxed": 2.23}}}, {"charge": "+1", "starting_structures": "5, of which 4 gave electrons to the conduction band", "trapped_electrons": {"of_the_highest_filled_level": "In with 4 O has 22% (and gains 0.43 e), In with 5 O has 7% (and gains 0.16 e)", "closest_of_those_metals": "In–In at 3.70 Å, against 3.95 in the perfect film"}, "film's_change": {"furthest_move": "O by 1.34 Å", "move_over_0.5_Å": "6 O and 1 Ga", "bonds_broken": "2 In–O and 1 Ga–O", "bonds_made": "3 In–O and 3 Ga–O"}, "trapped_electrons'_Kohn–Sham_level_eV": {"r²SCAN": -0.24, "HSE06": -0.62, "DD-PBE0": -1.3, "HISS": -1.09, "HSE06, relaxed": -0.68}, "formation_energy_eV": {"r²SCAN": 4.28, "HSE06": 4.35, "DD-PBE0": 4.74, "HISS": 5.34, "HSE06, relaxed": 4.38}, "of_which_the_images'_correction_in_r²SCAN_eV": 0.1}, {"charge": "0", "starting_structures": "35, of which 9 gave electrons to the conduction band", "trapped_electrons": {"of_the_highest_filled_level": "Ga with 3 O has 15% (and gains 0.58 e), In with 4 O has 14% (and gains 0.58 e), In with 5 O has 5% (and gains 0.19 e)", "closest_of_those_metals": "Ga–In at 2.68 Å, against 3.23 in the perfect film"}, "film's_change": {"furthest_move": "O by 1.39 Å", "move_over_0.5_Å": "4 O, 1 Ga and 1 In", "bonds_broken": "2 In–O and 2 Ga–O", "bonds_made": "2 In–O and 2 Ga–O"}, "atoms_within_3.5_Å_xyz": "In -0.85 -1.13 -0.93; Ga 1.00 -0.96 1.00; In -0.67 1.81 0.87; O 0.43 -0.15 -2.51; O 0.20 2.37 -0.92; Ga 1.48 1.36 -2.03; O 2.61 1.06 -0.60; O 0.07 -2.44 1.65; O 2.61 -1.50 0.27; O 1.26 -0.43 2.83; O 1.22 2.27 1.80; O 0.35 -2.93 -1.25; O -2.73 1.68 0.42; O -1.12 1.32 2.97; O -2.57 -0.98 -2.07", "trapped_electrons'_Kohn–Sham_level_eV": {"r²SCAN": -0.89, "HSE06": -1.52, "DD-PBE0": -2.25, "HISS": -2.17, "HSE06, relaxed": -1.55}, "formation_energy_eV": {"r²SCAN": 3.94, "HSE06": 3.71, "DD-PBE0": 3.74, "HISS": 4.12, "HSE06, relaxed": 3.7}, "a_lower_form_one_hop_away": {"hop": "the vacancy moves", "barrier_in_r²SCAN_eV": 1.71, "formation_energy_eV": {"r²SCAN": 3.66, "HSE06": 3.46, "DD-PBE0": 3.49, "HISS": 3.92, "HSE06, relaxed": 3.44}}}], "level_(+2/0)_from_the_conduction_edge_eV": {"r²SCAN": 0.53, "HSE06": 0.34, "DD-PBE0": 0.0, "HISS": -0.04, "HSE06, relaxed": 0.3}, "that_level_with_the_lower_forms_one_hop_away_eV": {"r²SCAN": 0.78, "HSE06": 0.65, "DD-PBE0": 0.32, "HISS": 0.36, "HSE06, relaxed": 0.6}, "stable_charge_at_the_conduction_edge,_before_any_hop": {"r²SCAN": "+2", "HSE06": "+2", "DD-PBE0": "+2", "HISS": "0", "HSE06, relaxed": "+2"}, "those_methods_agree_on_it": false, "levels_with_every_charge_at_the_chosen_site_eV": {"(+2/+1)": {"r²SCAN": 1.39, "HSE06": 1.32, "DD-PBE0": 1.0, "HISS": 1.13, "HSE06, relaxed": 1.28}, "(+1/0)": {"r²SCAN": -0.34, "HSE06": -0.64, "DD-PBE0": -0.99, "HISS": -1.22, "HSE06, relaxed": -0.68}}, "correlation_energy_U_there,_the_second_electron's_level_less_the_first's_eV": {"r²SCAN": -1.73, "HSE06": -1.95, "DD-PBE0": -1.99, "HISS": -2.35, "HSE06, relaxed": -1.96}, "notes": ["At charge +2, the film doesn't go back once the defect is undone, but in r²SCAN stays 0.13 eV over where it began.", "At charge +1, in r²SCAN, the highest filled level lies over the conduction edge or within 0.6 eV of it, so in a larger cell the band may take its electrons.", "At charge 0, the film doesn't go back once the defect is undone, but in r²SCAN stays 0.13 eV over where it began.", "In HISS, the other charge is the stable one after that hop."], "note_on_the_runs": "A run of rough relaxations has up to four, with the time of all and the steps of the longest.", "run_times": ["rough r²SCAN relaxations of a search, in our DFT code, 32 runs (179 to 180 atoms): 48 to 1,241 s each on 8 vCPUs (AMD EPYC, Intel Xeon).", "relaxations with a learned potential, and not DFT, 2 runs (179 atoms): 5 to 7 s each on one shared H100.", "rough r²SCAN relaxations of a search, in our DFT code, 12 runs (179 to 180 atoms): 166 to 3,087 s each on 4 vCPUs (AMD EPYC, Intel Xeon).", "r²SCAN relaxation and single point, in our DFT code, 6 runs (179 to 180 atoms): 176 to 340 s each on 8 vCPUs (AMD EPYC, Intel Xeon).", "single points in HSE06, DD-PBE0, HISS, with the search for lower states, in our DFT code, 3 runs (179 atoms): 43 to 120 s each on one H100.", "HSE06 relaxation and single point, in our DFT code, 3 runs (179 atoms): 29 to 49 s each on one H100.", "the molecule O₂ in each method, in our DFT code (2 atoms): 82 s on one H200.", "r²SCAN force constants by finite differences, in our DFT code (180 atoms): 180 s on 8 vCPUs (AMD EPYC).", "single points in HSE06, DD-PBE0, HISS, with the search for lower states, in our DFT code (180 atoms): 38 s on one H200.", "HSE06 relaxation and single point, in our DFT code (180 atoms): 20 s on one H200.", "single points in r²SCAN, HSE06, DD-PBE0, HISS, with the search for lower states, in our DFT code (180 atoms): 149 s on one H200.", "single points in HSE06, with the search for lower states, in our DFT code (180 atoms): 36 s on one H200."]}